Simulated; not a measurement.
{"series": "Films of AuSn (space group P6_3/mmc) with diffuse faces", "what_changes": "the face and the current's direction", "about": "These values are gathered from the members' own records, and the series may have further members that aren't given here. A pair of members is compared in the methods that have both. The methods disagree on it if two put it in opposite orders, each by more than any stated margin, and it's otherwise too close to tell if one is within that margin. Signs are counted likewise. A percentage is null where the mean size is within the margin. Agreement between methods doesn't show that they're right.", "quantities": [{"quantity": "the resistivity at 10 nm and 295 K, in µΩ cm", "methods_and_checks": ["Plane-wave PAW DFT, on perfect crystals, each at its functional's own 0 K lattice. Each film or square line is a flawless single crystal at 295 K, with the bulk's bands, and with walls that are assumed to scatter every electron diffusely. Grain boundaries, liners, surface states and confinement are left out, so the narrowest widths only show that model's limit. It's solved in the relaxation-time approximation, in which each state takes the transport time of the nearest patch of the Fermi surface in the bulk's full Boltzmann solution for scattering by phonons. A mean is over 192 evenly spread orientations, as for long grains in series. This model passed its lab check on elemental metals' films. With diffuse faces the main method differed from 16 measured rises in resistivity of thin single-crystal films, of 6 elemental metals and nearly all from one laboratory, by 39% on average (12 too low), where our limit for passing is 50%, and gave about half of the one magnet's. It differed from 12 less certain values by a factor of 1.5 on average. An earlier study of this model missed a stricter limit on more films. Lines are unchecked. No compound has a firm check. The indices count a conventional cell whose a, b and c are 4.35, 4.35 and 5.61 Å."], "members": [{"member": "(0001), with the current along [11-20]", "r²SCAN": 17.4, "PBEsol": 16.3, "RPBE": 18.6, "r²SCAN with spin–orbit coupling": 18.4}, {"member": "(0001), with the current at right angles to [11-20]", "r²SCAN": 17.4, "PBEsol": 16.3, "RPBE": 18.6, "r²SCAN with spin–orbit coupling": 18.4}, {"member": "(10-10), with the current along [-12-10]", "r²SCAN": 15.6, "PBEsol": 14.5, "RPBE": 17.0, "r²SCAN with spin–orbit coupling": 16.6}, {"member": "(10-10), with the current at right angles to [-12-10]", "r²SCAN": 21.0, "PBEsol": 19.9, "RPBE": 23.8, "r²SCAN with spin–orbit coupling": 23.0}, {"member": "(11-20), with the current along [0001]", "r²SCAN": 21.5, "PBEsol": 20.6, "RPBE": 24.4, "r²SCAN with spin–orbit coupling": 23.6}, {"member": "(11-20), with the current at right angles to [0001]", "r²SCAN": 16.4, "PBEsol": 15.3, "RPBE": 17.8, "r²SCAN with spin–orbit coupling": 17.4}, {"member": "(10-11), with the current along [-12-10]", "r²SCAN": 16.2, "PBEsol": 15.1, "RPBE": 17.6, "r²SCAN with spin–orbit coupling": 17.2}, {"member": "(10-11), with the current at right angles to [-12-10]", "r²SCAN": 17.8, "PBEsol": 16.8, "RPBE": 20.0, "r²SCAN with spin–orbit coupling": 19.6}], "agreement": {"margin": 0.2, "all methods": {"on_each_member's_sign": {"agree": 8, "disagree": 0}, "on_each_pair's_order": {"agree": 26, "disagree": 0, "too_close_to_tell": 2}}, "PBEsol against r²SCAN": {"on_each_member's_sign": {"agree": 8, "disagree": 0}, "on_each_pair's_order": {"agree": 26, "disagree": 0, "too_close_to_tell": 2}, "mean_difference": -1.06, "mean_absolute_difference_as_percent_of_the_mean_size": 5.9, "mean_absolute_difference_in_changes_between_members_as_percent_of_their_mean_size": 2.7}, "RPBE against r²SCAN": {"on_each_member's_sign": {"agree": 8, "disagree": 0}, "on_each_pair's_order": {"agree": 26, "disagree": 0, "too_close_to_tell": 2}, "mean_difference": 1.81, "mean_absolute_difference_as_percent_of_the_mean_size": 10.1, "mean_absolute_difference_in_changes_between_members_as_percent_of_their_mean_size": 32.1}, "r²SCAN with spin–orbit coupling against r²SCAN": {"on_each_member's_sign": {"agree": 8, "disagree": 0}, "on_each_pair's_order": {"agree": 26, "disagree": 0, "too_close_to_tell": 2}, "mean_difference": 1.36, "mean_absolute_difference_as_percent_of_the_mean_size": 7.6, "mean_absolute_difference_in_changes_between_members_as_percent_of_their_mean_size": 21.7}}}]}